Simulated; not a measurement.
{"material": "Sc₃RuC₄ on CdTe(001)", "family": "metallic compounds on III–V and II–VI semiconductors", "design": {"semiconductor": "CdTe", "face": "(001)", "contact": "Sc3RuC4"}, "name": "Sc₃RuC₄ on CdTe(001)", "semiconductor": "CdTe", "semiconductor_face": "(001)", "contact": "Sc3RuC4", "contact_structure": "relaxed from COD 4302610", "contact_space_group": "Immm", "spin": "none, so any magnetic order is left out", "terminating_element": null, "segregated_element": null, "method": "Periodic cells of alternating semiconductor and contact, each with two interfaces and its own orientation of the contact, which takes the strain. The learned potential PET-MAD chose each cell's endings and arrangement. Our DFT code then relaxed all but the semiconductor's middle in r²SCAN (PAW, 480 eV). A barrier joins r²SCAN's Fermi level to the bulk's HSE06 band edges through the electrostatic potential in that middle, with spin–orbit coupling in the valence edge. It and the interface energy are means of the cell's two interfaces. The interface energy is against the bulk semiconductor and the strained contact, whose strain energy is the learned potential's, at the chemical potentials given, which are in the middle of any range that is left free, and against the pure element for any added atoms. That with no reservoir has each cell at the potentials that favour it least, of those that the two crystals allow. A relaxation has settled once its forces are under 0.12 eV/Å and the next step promises under 0.03 eV, or once they are under 0.35 eV/Å and two steps have gained under 0.03 eV.", "check_against_measurements": {"summary": "This method failed its comparison with measurements on such contacts. Against 47 published barriers of cleanly laid contacts on III–V crystals, nearly all pure metals and two on an antimony-covered face, it was 0.30 eV off (root mean square), and 0.19 eV too low on average. The difference between two contacts on one crystal was 0.22 eV off, which is worse than the 0.17 eV of predicting none, though the difference between two semiconductors under one metal did beat that. These compounds, the ordered alloys and interface energies are unchecked. So these values are this method's, and aren't known to be a real contact's.", "properties": {}}, "notes": ["every interface is clean and at 0 K; the search lets the outer 3 to 4 Å of each crystal mix, which for a reactive metal can take up most or all of the contact, as that may be only 11 Å thick", "the search is short and can miss the lowest arrangement, and the barriers have no image lowering or band bending", "the k-mesh is shifted to leave out the zone's centre, so states at a band's very edge aren't sampled; a negative barrier means that the Fermi level lies in the band, and its size is rough", "VASP supplied the band edges' small steps from the k-mesh to the true extrema, and the spin–orbit shift", "the comparison with measurements above has no II–VI crystal; in a separate one, electron barriers on ZnS, ZnTe and CdTe were nearly 0.4 eV too low"], "caution": "Some of these results are doubtful; see the notes after them.", "electron_barrier_eV": 0.3, "hole_barrier_eV": 0.94, "hse06_band_gap_eV": 1.24, "interface_energy_J_per_m2": -0.33, "interface_energy_with_no_reservoir_J_per_m2": 1.07, "values_are": "means over the cells", "cells_without_a_result": 0, "barrier_standard_error_eV": 0.18, "barrier_standard_error_is": "from the difference between a cell's two interfaces", "chemical_potentials_against_the_elements_eV": {"Cd": -0.57, "Te": -0.57, "Sc": -0.59, "Ru": -1.76, "C": -0.44}, "cells": [{"contact_face": "(101)", "contact_strains_percent": [2.5, -2.7], "area_angstrom2": 86.1, "formula": "C48Cd27Ru12Sc45Te35", "electron_barrier_eV": 0.3, "hole_barrier_eV": 0.94, "interface_energy_J_per_m2": -0.33, "rough_electron_barriers_at_the_semiconductors_upper_and_lower_faces_from_the_field_in_its_middle_eV": [0.12, 0.49], "k_mesh": [4, 4, 1], "largest_force_eV_per_angstrom": 0.154, "relaxation_settled": true, "thickest_mixed_layer_angstrom": 0.0, "contact_atoms": 105, "contact_atoms_over_3.6_angstrom_from_the_semiconductors": 85, "structure_from_the_learned_potential": {"lattice_angstrom": [[9.278, 0.0, 0.0], [0.0, 9.278, 0.0], [-4.124, 0.878, 41.092]], "species": ["Sc", "Sc", "Sc", "C", "C", "C", "C", "C", "C", "Ru", "Ru", "Ru", "C", "C", "C", "C", "C", "C", "Sc", "Sc", "Sc", "Sc", "Sc", "Sc", "Sc", "Sc", "Sc", "Te", "Te", "Te", "Te", "Te", "Te", "Cd", "Cd", "Cd", "Cd", "Te", "Te", "Te", "Te", "Cd", "Cd", "Cd", "Cd", "Te", "Te", "Te", "Te", "Cd", "Cd", "Cd", "Cd", "Te", "Te", "Te", "Te", "Cd", "Cd", "Cd", "Cd", "Te", "Te", "Te", "Te", "Cd", "Cd", "Cd", "Cd", "Te", "Te", "Te", "Te", "Cd", "Cd", "Cd", "Cd", "Te", "Te", "Te", "Te", "Cd", "Cd", "Cd", "Te", "Te", "Te", "Te", "Te", "Sc", "Sc", "Sc", "Sc", "Sc", "Sc", "Sc", "Sc", "Sc", "C", "C", "C", "C", "C", "C", "Ru", "Ru", "Ru", "C", "C", "C", "C", "C", "C", "Sc", "Sc", "Sc", "Sc", "Sc", "Sc", "Sc", "Sc", "Sc", "C", "C", "C", "C", "C", "C", "Ru", "Ru", "Ru", "C", "C", "C", "C", "C", "C", "Sc", "Sc", "Sc", "Sc", "Sc", "Sc", "Sc", "Sc", "Sc", "C", "C", "C", "C", "C", "C", "Ru", "Ru", "Ru", "C", "C", "C", "C", "C", "C", "Sc", "Sc", "Sc", "Sc", "Sc", "Sc"], "cartesian_positions_angstrom": [[3.728, 7.233, -16.833], [6.823, 4.127, -16.834], [0.639, 1.04, -16.826], [7.892, 6.216, -16.294], [1.693, 3.122, -16.283], [5.808, 8.301, -16.274], [8.898, 5.196, -16.273], [2.707, 2.105, -16.269], [4.796, 0.038, -16.267], [7.978, 8.379, -15.89], [1.786, 5.286, -15.876], [4.878, 2.191, -15.862], [3.89, 5.331, -15.348], [1.836, 7.388, -15.333], [4.916, 4.293, -15.323], [0.803, 8.414, -15.316], [7.997, 1.191, -15.28], [6.965, 2.227, -15.282], [5.962, 6.36, -15.14], [9.039, 3.266, -15.098], [2.882, 0.181, -15.095], [2.935, 3.354, -14.283], [9.115, 6.435, -14.267], [6.039, 0.232, -14.242], [0.01, 0.374, -13.511], [3.146, 6.605, -13.479], [6.155, 3.548, -13.473], [6.286, 6.66, -12.507], [0.076, 3.548, -12.454], [3.298, 0.391, -12.438], [0.774, 7.281, -11.751], [3.67, 4.215, -11.754], [6.964, 1.071, -11.586], [4.878, 0.146, -9.79], [8.388, 4.553, -9.712], [5.676, 4.715, -9.784], [9.044, 9.157, -9.705], [4.606, 7.025, -8.354], [0.102, 2.261, -8.245], [4.71, 2.424, -8.166], [9.16, 6.858, -8.063], [7.05, 2.291, -6.564], [6.8, 6.979, -6.517], [2.396, 2.314, -6.541], [2.316, 6.969, -6.58], [6.959, 4.639, -4.92], [6.959, 9.278, -4.92], [2.32, 4.639, -4.92], [2.32, 9.278, -4.92], [0.0, 0.0, -3.28], [0.0, 4.639, -3.28], [4.639, 0.0, -3.28], [4.639, 4.639, -3.28], [0.0, 2.32, -1.64], [0.0, 6.959, -1.64], [4.639, 2.32, -1.64], [4.639, 6.959, -1.64], [2.32, 6.959, 0.0], [2.32, 2.32, 0.0], [6.959, 6.959, 0.0], [6.959, 2.32, 0.0], [2.32, 9.278, 1.64], [2.32, 4.639, 1.64], [6.959, 9.278, 1.64], [6.959, 4.639, 1.64], [4.639, 4.639, 3.28], [4.639, 0.0, 3.28], [9.278, 4.639, 3.28], [9.278, 0.0, 3.28], [4.639, 6.959, 4.92], [4.639, 2.32, 4.92], [9.278, 6.959, 4.92], [9.278, 2.32, 4.92], [6.947, 2.11, 6.566], [6.942, 7.122, 6.571], [2.329, 2.155, 6.53], [2.326, 7.206, 6.499], [2.457, 4.702, 7.937], [6.666, 4.607, 8.1], [2.697, 9.296, 8.333], [6.814, 9.254, 8.435], [9.231, 4.749, 8.979], [0.138, -0.02, 9.227], [4.486, 4.651, 9.997], [3.174, 2.563, 11.497], [9.405, 5.466, 11.667], [4.887, 6.915, 11.932], [0.352, 9.098, 12.221], [6.762, 2.623, 12.227], [4.612, 0.686, 13.323], [7.601, 6.945, 13.359], [1.337, 3.608, 13.397], [4.5, 3.73, 13.99], [1.4, 6.814, 14.018], [7.652, 0.707, 14.167], [7.702, 3.857, 14.689], [1.543, 0.741, 14.724], [4.653, 6.972, 14.753], [3.648, 1.816, 15.052], [8.772, 5.958, 15.073], [5.698, 9.063, 15.079], [6.728, 8.021, 15.119], [0.497, 4.904, 15.114], [2.586, 2.812, 15.116], [2.644, 4.961, 15.587], [5.715, 1.874, 15.733], [8.83, 8.038, 15.736], [5.828, 4.029, 15.95], [4.819, 5.063, 15.941], [2.742, 7.137, 15.947], [1.71, 8.148, 15.958], [7.911, 1.995, 16.014], [8.945, 0.959, 16.02], [3.789, -0.072, 16.554], [6.889, 6.101, 16.559], [0.687, 3.009, 16.567], [6.97, 0.013, 17.206], [0.801, 6.184, 17.186], [3.865, 3.116, 17.178], [0.89, 0.114, 17.835], [3.977, 6.296, 17.815], [7.072, 3.21, 17.83], [1.95, 2.178, 18.393], [5.036, 8.359, 18.377], [8.138, 5.275, 18.383], [6.036, 7.359, 18.379], [9.133, 4.272, 18.393], [2.952, 1.181, 18.378], [2.019, 4.336, 18.817], [5.108, 1.249, 18.802], [8.205, 7.428, 18.809], [4.183, 4.413, 19.219], [7.273, 1.318, 19.239], [1.09, 7.501, 19.23], [8.271, 0.319, 19.244], [2.093, 6.505, 19.227], [5.178, 3.41, 19.233], [9.339, 2.381, 19.799], [3.156, 8.565, 19.793], [6.245, 5.473, 19.794], [6.342, 8.664, 20.423], [9.439, 5.571, 20.425], [3.256, 2.476, 20.426], [0.256, 8.76, 21.043], [3.349, 5.667, 21.038], [6.439, 2.574, 21.044], [1.327, 1.551, 21.608], [4.418, 7.735, 21.603], [7.51, 4.644, 21.605], [5.415, 6.738, 21.601], [8.505, 3.646, 21.606], [2.322, 0.554, 21.609], [1.391, 3.707, 22.021], [4.478, 0.612, 22.044], [7.574, 6.799, 22.028], [3.548, 3.778, 22.457], [6.641, 0.686, 22.46], [0.456, 6.872, 22.456], [7.642, 8.964, 22.458], [1.457, 5.87, 22.464], [4.549, 2.774, 22.47], [8.712, 1.753, 22.996], [2.527, 7.938, 22.985], [5.618, 4.841, 22.993], [5.718, 8.026, 23.669], [8.807, 4.934, 23.671], [2.62, 1.85, 23.683]]}, "structure_relaxed_in_r2scan": {"lattice_angstrom": [[9.278, 0.0, 0.0], [0.0, 9.278, 0.0], [-4.127, 0.844, 41.145]], "species": ["Sc", "Sc", "Sc", "C", "C", "C", "C", "C", "C", "Ru", "Ru", "Ru", "C", "C", "C", "C", "C", "C", "Sc", "Sc", "Sc", "Sc", "Sc", "Sc", "Sc", "Sc", "Sc", "Te", "Te", "Te", "Te", "Te", "Te", "Cd", "Cd", "Cd", "Cd", "Te", "Te", "Te", "Te", "Cd", "Cd", "Cd", "Cd", "Te", "Te", "Te", "Te", "Cd", "Cd", "Cd", "Cd", "Te", "Te", "Te", "Te", "Cd", "Cd", "Cd", "Cd", "Te", "Te", "Te", "Te", "Cd", "Cd", "Cd", "Cd", "Te", "Te", "Te", "Te", "Cd", "Cd", "Cd", "Cd", "Te", "Te", "Te", "Te", "Cd", "Cd", "Cd", "Te", "Te", "Te", "Te", "Te", "Sc", "Sc", "Sc", "Sc", "Sc", "Sc", "Sc", "Sc", "Sc", "C", "C", "C", "C", "C", "C", "Ru", "Ru", "Ru", "C", "C", "C", "C", "C", "C", "Sc", "Sc", "Sc", "Sc", "Sc", "Sc", "Sc", "Sc", "Sc", "C", "C", "C", "C", "C", "C", "Ru", "Ru", "Ru", "C", "C", "C", "C", "C", "C", "Sc", "Sc", "Sc", "Sc", "Sc", "Sc", "Sc", "Sc", "Sc", "C", "C", "C", "C", "C", "C", "Ru", "Ru", "Ru", "C", "C", "C", "C", "C", "C", "Sc", "Sc", "Sc", "Sc", "Sc", "Sc"], "cartesian_positions_angstrom": [[3.7, 7.236, -16.868], [6.791, 4.136, -16.872], [0.608, 1.049, -16.859], [7.892, 6.244, -16.298], [1.693, 3.151, -16.282], [5.804, 8.332, -16.272], [8.895, 5.232, -16.276], [2.706, 2.139, -16.254], [4.794, 0.066, -16.256], [7.96, 8.4, -15.869], [1.768, 5.308, -15.865], [4.853, 2.205, -15.807], [3.881, 5.347, -15.374], [1.822, 7.413, -15.364], [4.898, 4.311, -15.35], [0.798, 8.436, -15.354], [7.983, 1.221, -15.335], [6.948, 2.245, -15.317], [5.954, 6.382, -15.14], [9.024, 3.293, -15.105], [2.87, 0.208, -15.08], [2.927, 3.422, -14.279], [9.137, 6.5, -14.286], [6.055, 0.274, -14.241], [0.0, 0.412, -13.489], [3.167, 6.64, -13.451], [6.152, 3.598, -13.423], [6.241, 6.708, -12.507], [0.15, 3.44, -12.466], [3.286, 0.346, -12.413], [0.724, 7.274, -11.74], [3.663, 4.221, -11.742], [6.944, 1.079, -11.572], [4.867, 0.077, -9.801], [8.395, 4.71, -9.882], [5.694, 4.575, -9.766], [9.078, 9.21, -9.678], [4.607, 6.954, -8.348], [0.098, 2.352, -8.281], [4.689, 2.349, -8.143], [9.176, 6.894, -8.055], [7.063, 2.293, -6.589], [6.803, 6.978, -6.534], [2.346, 2.313, -6.554], [2.336, 6.968, -6.585], [6.959, 4.639, -4.92], [6.959, 9.278, -4.92], [2.32, 4.639, -4.92], [2.32, 9.278, -4.92], [0.0, 0.0, -3.28], [0.0, 4.639, -3.28], [4.639, 0.0, -3.28], [4.639, 4.639, -3.28], [0.0, 2.32, -1.64], [0.0, 6.959, -1.64], [4.639, 2.32, -1.64], [4.639, 6.959, -1.64], [2.32, 6.959, 0.0], [2.32, 2.32, 0.0], [6.959, 6.959, 0.0], [6.959, 2.32, 0.0], [2.32, 9.278, 1.64], [2.32, 4.639, 1.64], [6.959, 9.278, 1.64], [6.959, 4.639, 1.64], [4.639, 4.639, 3.28], [4.639, 0.0, 3.28], [9.278, 4.639, 3.28], [9.278, 0.0, 3.28], [4.639, 6.959, 4.92], [4.639, 2.32, 4.92], [9.278, 6.959, 4.92], [9.278, 2.32, 4.92], [6.949, 2.112, 6.568], [6.944, 7.12, 6.578], [2.326, 2.168, 6.547], [2.319, 7.186, 6.511], [2.473, 4.701, 7.986], [6.673, 4.608, 8.096], [2.669, 9.29, 8.322], [6.796, 9.261, 8.423], [9.235, 4.748, 9.009], [0.116, 0.012, 9.264], [4.532, 4.633, 10.064], [3.168, 2.533, 11.498], [9.252, 5.357, 11.728], [4.937, 6.941, 11.923], [0.348, 9.072, 12.224], [6.727, 2.559, 12.196], [4.622, 0.67, 13.292], [7.618, 7.001, 13.354], [1.409, 3.653, 13.423], [4.505, 3.706, 14.008], [1.39, 6.798, 14.021], [7.647, 0.703, 14.171], [7.721, 3.863, 14.626], [1.54, 0.744, 14.714], [4.65, 6.964, 14.727], [3.64, 1.806, 15.085], [8.782, 5.958, 15.088], [5.708, 9.061, 15.118], [6.718, 8.039, 15.147], [0.493, 4.914, 15.138], [2.6, 2.792, 15.163], [2.658, 4.965, 15.621], [5.721, 1.878, 15.744], [8.839, 8.049, 15.747], [5.833, 4.034, 15.933], [4.835, 5.058, 15.928], [2.737, 7.14, 15.928], [1.708, 8.131, 15.958], [7.917, 1.992, 16.001], [8.94, 0.967, 16.011], [3.803, -0.057, 16.564], [6.916, 6.118, 16.564], [0.703, 3.035, 16.57], [6.966, 0.01, 17.244], [0.796, 6.172, 17.211], [3.859, 3.114, 17.212], [0.894, 0.117, 17.84], [3.988, 6.304, 17.816], [7.077, 3.218, 17.827], [1.952, 2.184, 18.394], [5.04, 8.366, 18.373], [8.144, 5.28, 18.375], [6.05, 7.358, 18.374], [9.144, 4.27, 18.393], [2.961, 1.184, 18.373], [2.041, 4.357, 18.75], [5.131, 1.272, 18.724], [8.23, 7.45, 18.734], [4.19, 4.419, 19.221], [7.279, 1.324, 19.235], [1.1, 7.508, 19.221], [8.281, 0.321, 19.233], [2.101, 6.508, 19.223], [5.189, 3.416, 19.222], [9.346, 2.388, 19.815], [3.164, 8.574, 19.814], [6.256, 5.482, 19.813], [6.337, 8.662, 20.424], [9.433, 5.574, 20.425], [3.259, 2.47, 20.428], [0.245, 8.754, 21.045], [3.343, 5.661, 21.041], [6.432, 2.564, 21.043], [1.318, 1.549, 21.632], [4.411, 7.733, 21.628], [7.505, 4.638, 21.629], [5.415, 6.73, 21.624], [8.508, 3.637, 21.629], [2.32, 0.547, 21.632], [1.382, 3.701, 22.027], [4.464, 0.602, 22.073], [7.563, 6.786, 22.059], [3.528, 3.763, 22.47], [6.622, 0.672, 22.468], [0.436, 6.855, 22.463], [7.63, 8.944, 22.466], [1.444, 5.848, 22.467], [4.536, 2.752, 22.469], [8.695, 1.74, 23.026], [2.511, 7.926, 23.012], [5.605, 4.824, 23.016], [5.706, 8.021, 23.67], [8.804, 4.915, 23.678], [2.596, 1.852, 23.684]]}}], "notes_on_the_results": {"notes": ["in cell 1 the two interfaces together are rich in the semiconductor's anions, as the search could choose among a face's endings and add atoms; a real contact with fewer to draw on could have another barrier", "a negative interface energy may mean that the two crystals gain by reacting, or may come from where a free chemical potential was put in its range. The barrier is that of the arrangements found, and another search could give a different one", "the search could add or remove atoms at the chemical potentials given, as if from a reservoir, and the interface energy includes what that gained; had the two crystals been their only source, with pure elements left over, the same cells would give 1.07 J/m², or less if those elements reacted in turn", "the calculated gap is 0.2 to 0.4 eV narrower than the measured one"]}, "run_times": ["structure search with the learned potential PET-MAD, 6 runs (112 to 169 atoms): 864 to 1,572 s each on 16 vCPUs (AMD EPYC, Intel Xeon).", "r²SCAN relaxation in our DFT code (167 atoms): 776 s on 16 vCPUs (AMD EPYC).", "r²SCAN single point in our DFT code (167 atoms): 841 s on 60 vCPUs (AMD EPYC)."]}